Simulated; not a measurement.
{"property": "core-level binding energies and their shifts (XPS)", "surface": "bare α-Al₂O₃(0001)", "species": "What this step leaves on the surface.", "step": "Dissociative adsorption, on bare α-Al₂O₃(0001): BCl₃ dissociates at its bond to Cl", "equation": "BCl₃ → BCl₂* + Cl*", "notation": "A star marks what is bound to the surface.", "molecules": ["BCl₃, boron trichloride"], "structure_from": "r²SCAN+rVV10 in our DFT code relaxed it, after a search with a learned potential. Nothing here shows that the step occurs, and the product may have lower forms.", "series": ["Core levels after a step on several surfaces: BCl₃ dissociates at its bond to Cl, changing the surface", "Core levels after a step on bare α-Al₂O₃(0001): MCl₃ dissociates at its bond to Cl, changing the central atom M"], "slab": "The slab was cut from the bulk crystal, with 4 Al–O₃–Al layers, of which the lowest is held. Its back is bare and relaxed. Here its cell has 56 Al, 84 O, B and 3 Cl in all, on 1.37 nm², which makes 0.73 of the added species per nm².", "definition": "A binding energy is the energy that takes one electron out of that atom's core shell, with the other electrons relaxed and the nuclei held, as in the main line of an X-ray photoelectron spectrum (XPS). It counts from the clean face's vacuum level, with the substrate's own lines held where they are on the clean face, as spectra are aligned in practice. A measured spectrum counts from the sample's Fermi level, and so lies several eV lower, so it's the distances between the lines here, the substrate's included, that compare with one. A shift is this line less the other, so that a positive one is a higher binding energy. Its initial-state part is the change in the depth of the shell's Kohn–Sham level without a hole, and its final-state part is the rest, which is negative where the hole is better screened. Satellites, multiplets and vibrations are left out.", "method": "Plane-wave PAW DFT in VASP 6.6.1, in r²SCAN, HSE06 and PBEsol, all on that one structure, with a cutoff of 450 eV, real-space projectors, Gaussian smearing of 0.05 eV, the Γ point, and the Coulomb kernel cut off across the vacuum. The PAW files are Al_GW, O, B and Cl_GW. Each energy is the difference of two self-consistent total energies, with and without the hole (ΔSCF). The hole is spherical and has no spin, and the rest of the core is frozen. The runs have no spin. The electron leaves the slab. Our own classical correction turns the thin slab, with a hole in every cell, into a thick solid with one hole. It treats the hole as a charge in a layered dielectric (after Komsa and Pasquarello, Phys. Rev. Lett. 110, 095505, 2013), whose permittivity is the slab's own answer to a field in r²SCAN. With a hole the bands' fillings are held, with few or no empty bands, so VASP's warnings of too few bands and of their order are expected. The energy is minimised until a step gains under 3 meV, or for at most 16 steps (twice, if those still gain over 30), in PBEsol from the ground state's orbitals, and then in each other functional from the last one's. That aims at the state which grows out of the ground state, though where the hole pulls an empty level down, electrons can drift into it. Charges are Bader's, from critic2, and count the hole's own. They're only a rough guide to a shift, since a hole makes its atom's basin swell, and the border between two atoms of one element moves easily. So a species' gain of Bader electrons overstates what the hole draws from the slab, most of all where its atom is bonded to the surface. A bond here is a distance within about 0.4 Å of the sum of two covalent radii.", "scale": "The calculation gives only differences, so each functional is made to match one measured line of each element, which no shift depends on: B 1s at 199.98 eV in BCl3 gas (as given by Beach, 1985); Cl 2p3/2 at 207.39 eV in HCl gas (as given by Beach, 1985); O 1s at 539.9 eV in H2O gas (as given by Ozaki et al., 2016); Al 2p3/2 at 72.7 eV from the Fermi level in aluminium (as given by Preobrajenski et al., 2021), with HSE06 made to match r²SCAN on AlCl3 gas instead. ", "known_errors": "Our lab check was on OH, water and small molecules on oxides, half of them on TiO₂. r²SCAN missed 14 measured shifts between two lines of one element in one sample by 0.30 eV on average, or 11% of their mean size (HSE06 by 0.31 eV and PBEsol by 0.29 eV), and by 1.1 at most, and had the right sign in 14 of the 14 of 0.2 eV or more. It missed 4 distances between lines of unlike elements by 0.34 eV on average, or 0.16% (HSE06 by 0.26 eV and PBEsol by 0.53 eV), and by 0.5 at most. That met our own marks. It had no case like this one, with such a species on this sort of substrate, so these values' errors may be larger. The scale of Al is set in a metallic crystal, and carries over to other materials less well. On such scales r²SCAN's binding energies of gases were off from measurements by -0.1 to +0.1 eV for Sn, -1.2 to -0.3 eV for Ti, -1.1 to -0.3 eV for Cr, +0.3 to +0.4 eV for Fe and +0.2 to +0.9 eV for Co (at most 0.3%), and no other element was tested. A distance between such a line and another element's has that error too, and shifts between like compounds should be surer. On the molecules by which we chose the PAW files, r²SCAN's shifts differed on average from those of all-electron PySCF, whose whole core relaxes, by 0.10 eV for B (3%; 5 molecules; 0.12 eV in the final-state part alone), 0.09 eV for Cl (3%; 7 molecules; 0.03 eV in the final-state part alone), 0.03 eV for O (2%; 8 molecules; 0.05 eV in the final-state part alone) and 0.15 eV for Al (6%; 6 molecules; 0.09 eV in the final-state part alone). In tests on a few insulators and semiconductors, a line moved by 0.03 eV on average and 0.16 at most with the holes twice as far apart, at the same coverage (21 holes, in PBEsol); by 0.03 eV on average and 0.10 at most with a thicker slab (9 holes, in PBEsol); by 0.01 eV on average and 0.08 at most with a finer k-mesh (15 holes, in PBEsol); by 0.03 eV on average and 0.13 at most with a cutoff of 600 eV and exact projectors (9 holes, in r²SCAN). Between our thin slabs of one compound, the distance of the substrate's own lines from each other varies by up to about 0.4 eV (0.7 in SrTiO₃). No shift of a surface species from a free molecule was checked against measurements, and such a one also has the error of the face's vacuum level. The lines are for this coverage, and include the field of the species in the other cells. In three PBEsol tests outside metals, a quarter of the coverage moved a line by 0.14 to 0.37 eV, or 14 to 27% of the species' change to the vacuum level. A line also depends on its structure: bonds 0.02 Å shorter moved one molecule's Hf 4f by 0.22 eV.", "substrate": {"about": "Its own lines are of a hole on one atom near the clean slab's middle, which is only 3 Å under its outermost atoms, moved by their initial-state shifts to the mean of that element's atoms there.", "binding_energy_eV": {"Al 2p3/2": {"r²SCAN": 78.69, "HSE06": 78.57, "PBEsol": 78.47}, "O 1s": {"r²SCAN": 535.34, "HSE06": 535.24, "PBEsol": 535.46}}, "electronic_permittivity_in_the_slab's_middle_in_r²SCAN": 3.2, "change_of_the_vacuum_level_from_the_clean_face's_in_r²SCAN_eV": 0.2}, "lines": [{"line": "B 1s", "atom": "B1", "which_is": "B in BCl2, bonded to 2 Cl, and to O of the surface", "atoms_like_it_with_itself": 1, "bond_lengths_ang": {"Cl": [1.75, 1.82], "surface O": [1.33]}, "height_over_the_clean_face's_outermost_heavy_atom_ang": 1.6, "rerun": "So r²SCAN and HSE06 were run again from r²SCAN's own ground state, which stops sooner, with less of that transfer, and those are the values here. Where a transfer is real, the first value may be the better one. PBEsol's correction for the images takes the new dipole too. At first r²SCAN gave 199.46 eV.", "doubt": "Its energy was slow to settle, probably as electrons drifted into a level that the hole pulls down. So every functional's value may include some or all of that transfer, and a measured line may be split, or lie higher. ", "binding_energy_eV": {"r²SCAN": 199.7, "HSE06": 199.71, "PBEsol": 199.55}, "shifts": [{"from": "free BCl3's B bonded to 3 Cl", "eV": {"r²SCAN": -0.28, "HSE06": -0.27, "PBEsol": -0.43}, "initial-state_part_in_r²SCAN_eV": 0.68, "final-state_part_in_r²SCAN_eV": -0.96}], "in_r²SCAN": {"bader_charge_without_and_with_the_hole_e": [2.19, 1.17], "species'_gain_of_bader_electrons_with_the_hole": 0.65, "correction_for_the_hole's_images_already_included_eV": 2.36}}, {"line": "Cl 2p3/2", "atom": "Cl2", "which_is": "Cl, bonded to Al of the surface", "atoms_like_it_with_itself": 1, "bond_lengths_ang": {"surface Al": [2.15]}, "height_over_the_clean_face's_outermost_heavy_atom_ang": 2.6, "binding_energy_eV": {"r²SCAN": 203.22, "HSE06": 203.18, "PBEsol": 203.27}, "shifts": [{"from": "free BCl3's Cl bonded to B", "eV": {"r²SCAN": -3.66, "HSE06": -3.71, "PBEsol": -3.6}, "initial-state_part_in_r²SCAN_eV": -2.72, "final-state_part_in_r²SCAN_eV": -0.94}], "in_r²SCAN": {"bader_charge_without_and_with_the_hole_e": [-0.84, 0.02], "species'_gain_of_bader_electrons_with_the_hole": 0.14, "correction_for_the_hole's_images_already_included_eV": 2.51}}, {"line": "Cl 2p3/2", "atom": "Cl3", "which_is": "Cl in BCl2, bonded to B, and to Al of the surface", "atoms_like_it_with_itself": 1, "bond_lengths_ang": {"B": [1.82], "surface Al": [2.4]}, "height_over_the_clean_face's_outermost_heavy_atom_ang": 2.6, "binding_energy_eV": {"r²SCAN": 207.0, "HSE06": 207.01, "PBEsol": 206.93}, "shifts": [{"from": "free BCl3's Cl bonded to B", "eV": {"r²SCAN": 0.13, "HSE06": 0.12, "PBEsol": 0.06}, "initial-state_part_in_r²SCAN_eV": 1.27, "final-state_part_in_r²SCAN_eV": -1.14}], "in_r²SCAN": {"bader_charge_without_and_with_the_hole_e": [-0.71, 0.02], "species'_gain_of_bader_electrons_with_the_hole": 0.18, "correction_for_the_hole's_images_already_included_eV": 2.46}}, {"line": "Cl 2p3/2", "atom": "Cl4", "which_is": "Cl in BCl2, bonded to B", "atoms_like_it_with_itself": 1, "bond_lengths_ang": {"B": [1.75]}, "height_over_the_clean_face's_outermost_heavy_atom_ang": 2.4, "binding_energy_eV": {"r²SCAN": 206.79, "HSE06": 206.79, "PBEsol": 206.72}, "shifts": [{"from": "free BCl3's Cl bonded to B", "eV": {"r²SCAN": -0.08, "HSE06": -0.1, "PBEsol": -0.15}, "initial-state_part_in_r²SCAN_eV": 1.01, "final-state_part_in_r²SCAN_eV": -1.09}], "in_r²SCAN": {"bader_charge_without_and_with_the_hole_e": [-0.7, 0.03], "species'_gain_of_bader_electrons_with_the_hole": 0.18, "correction_for_the_hole's_images_already_included_eV": 2.46}}, {"line": "O 1s", "atom": "O5", "which_is": "surface O bonded to 2 Al, and to B of the species", "atoms_like_it_with_itself": 1, "bond_lengths_ang": {"Al": [1.84, 2.08], "species B": [1.33]}, "height_over_the_clean_face's_outermost_heavy_atom_ang": 0.3, "binding_energy_eV": {"r²SCAN": 538.61, "HSE06": 538.56, "PBEsol": 538.61}, "shifts": [{"from": "the substrate's own line", "eV": {"r²SCAN": 3.28, "HSE06": 3.32, "PBEsol": 3.15}, "initial-state_part_in_r²SCAN_eV": 2.96, "final-state_part_in_r²SCAN_eV": 0.32}], "in_r²SCAN": {"bader_charge_without_and_with_the_hole_e": [-1.63, -0.96], "correction_for_the_hole's_images_already_included_eV": 2.3}}, {"line": "Al 2p3/2", "atom": "Al6", "which_is": "surface Al bonded to 3 O, and to Cl of the species", "atoms_like_it_with_itself": 1, "bond_lengths_ang": {"O": [1.75, 1.75, 1.78], "species Cl": [2.15]}, "height_over_the_clean_face's_outermost_heavy_atom_ang": 0.5, "binding_energy_eV": {"r²SCAN": 78.09, "HSE06": 78.01, "PBEsol": 77.97}, "shifts": [{"from": "the substrate's own line", "eV": {"r²SCAN": -0.6, "HSE06": -0.56, "PBEsol": -0.5}, "initial-state_part_in_r²SCAN_eV": -0.91, "final-state_part_in_r²SCAN_eV": 0.31}], "in_r²SCAN": {"bader_charge_without_and_with_the_hole_e": [2.47, 2.89], "correction_for_the_hole's_images_already_included_eV": 2.29}}, {"line": "Al 2p3/2", "atom": "Al7", "which_is": "surface Al bonded to 3 O, and to Cl of the species", "atoms_like_it_with_itself": 1, "bond_lengths_ang": {"O": [1.67, 1.67, 1.84], "species Cl": [2.4]}, "height_over_the_clean_face's_outermost_heavy_atom_ang": 0.4, "binding_energy_eV": {"r²SCAN": 80.0, "HSE06": 79.96, "PBEsol": 79.8}, "shifts": [{"from": "the substrate's own line", "eV": {"r²SCAN": 1.31, "HSE06": 1.39, "PBEsol": 1.33}, "initial-state_part_in_r²SCAN_eV": 0.99, "final-state_part_in_r²SCAN_eV": 0.32}], "in_r²SCAN": {"bader_charge_without_and_with_the_hole_e": [2.46, 2.86], "correction_for_the_hole's_images_already_included_eV": 2.25}}, {"line": "Al 2p3/2", "atom": "Al8", "which_is": "surface Al bonded to 5 O", "atoms_like_it_with_itself": 1, "bond_lengths_ang": {"O": [1.79, 1.85, 1.86, 1.87, 1.89]}, "height_over_the_clean_face's_outermost_heavy_atom_ang": -1.5, "binding_energy_eV": {"r²SCAN": 78.81, "HSE06": 78.71, "PBEsol": 78.62}, "shifts": [{"from": "the substrate's own line", "eV": {"r²SCAN": 0.12, "HSE06": 0.14, "PBEsol": 0.14}, "initial-state_part_in_r²SCAN_eV": -0.01, "final-state_part_in_r²SCAN_eV": 0.13}], "in_r²SCAN": {"bader_charge_without_and_with_the_hole_e": [2.5, 2.96], "correction_for_the_hole's_images_already_included_eV": 2.12}}], "agreement_of_the_functionals": {"shifts_whose_sign_they_agree_on": 6, "shifts_whose_sign_they_disagree_on": 0, "other_shifts_within_0.1_eV_of_zero_in_one_or_more": 2, "their_mean_span": "0.10 eV, or 8% of the shifts' mean size"}, "clean_face's_top_atoms'_binding_energies_in_r²SCAN_eV": ["Al bonded to 3 O, 0.0 Å deep: 79.04", "O bonded to 3 Al, 0.1 Å deep: 535.48", "Al bonded to 6 O, 1.0 Å deep: 78.19", "Al bonded to 6 O, 1.3 Å deep: 78.65"], "structure": {"about": "In Å, with z along the outward normal. The atoms with lines are numbered, and the rest of the species and the slab's nearest atoms follow.", "cell_ang": [[12.576, 0.0, 0.0], [-6.288, 10.891, 0.0], [0.0, 0.0, 20.0]], "atoms": ["B1 0.00 0.00 0.00", "Cl2 3.57 1.10 0.99", "Cl3 0.50 -1.42 1.03", "Cl4 -0.32 1.50 0.84", "O5 -0.18 -0.35 -1.27", "Al6 3.76 1.18 -1.15", "Al7 0.25 -2.14 -1.25", "Al8 1.26 0.76 -3.10", "O 1.79 -2.50 -1.78", "O -1.09 -3.02 -1.72", "O 5.30 0.62 -1.79", "O 3.53 2.78 -1.81", "O 2.47 0.17 -1.83", "O 2.33 1.86 -4.00", "O 1.50 -0.90 -3.90", "O 0.87 2.11 -1.86", "O -0.44 1.08 -3.87", "Al -1.64 0.17 -2.67", "O -2.71 -0.94 -1.73", "Al 2.04 3.26 -2.62", "Al -0.67 2.74 -1.52", "Al 2.90 -1.36 -2.63", "O -1.96 1.67 -1.77", "O 0.84 -4.91 -1.74", "O -1.25 -1.28 -3.81", "Al -0.69 -4.54 -2.63", "O 0.44 -3.55 -3.90", "Al 2.02 -3.99 -2.93", "Al 6.46 1.70 -2.60", "O 4.41 -1.81 -1.75", "O 4.02 -0.44 -3.94", "Al 3.86 1.20 -4.78"]}, "run_times": ["the ground state of a slab in VASP, in PBEsol and then r²SCAN and then HSE06, with its answer to a field (144 atoms): 1,254 s on 16 vCPUs (Intel Xeon).", "a core hole of a slab in VASP, in PBEsol and then r²SCAN and then HSE06, 8 runs (144 atoms): 704 to 1,622 s each on 16 vCPUs (AMD EPYC, Intel Xeon).", "a core hole of a slab in VASP, in r²SCAN and then HSE06 (144 atoms): 1,296 s on 16 vCPUs (AMD EPYC)."]}